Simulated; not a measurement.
{"fragment": "AlH(CH3)2", "formula": "AlC2H7", "covered_by": "CH3*, 10 in the cell, or 6.8 a nm²", "face": "θ-CuAl₂(001)", "about": "Part of a network of reactions for the thermal atomic layer deposition of CuAl2 on itself. The slab was cut from the crystal at rev-vdW-DF2's lattice (a = 6.044, c = 4.870 Å), and is 7.1 Å thick, with its lowest 55% of atoms held and Al outermost. In rev-vdW-DF2 it had the lowest surface energy of 29 endings of 9 low-index faces that aren't polar, each in its smallest cell, at chemical potentials midway between those of the film's equilibria with its two neighbouring solids. In rev-vdW-DF2's tests of this slab with Cl, CO and an adatom, a finer k-mesh than the energies' moved an energy of adsorption by up to 0.07 eV (5.8%), a wider cell (where the site was the same) by 0.02 eV (1.8%), and more held layers by 0.10 eV (8.0%), where the percentages are of those energies' mean size. The film is taken to be this form of the crystal, though it may grow in another, or be amorphous.", "method": "Plane-wave PAW DFT in our DFT code. rev-vdW-DF2 made the structures and vibrations, from starts that learned potentials proposed, and r²SCAN+rVV10, optB88-vdW and RPBE are single points on those structures. optB88-vdW is close kin to rev-vdW-DF2, so their agreement shows little. RPBE has no dispersion, so it binds large fragments too weakly, to the slab and to each other. A star marks what is adsorbed. Energies are electronic, with no zero-point energy unless they say so. PET-MAD ran with D3 dispersion. The slab is Al64Cu24, with its lowest 48 atoms held, in a cell of 1.46 nm² by 27.5 Å, with a dipole correction. Its k-mesh is 3×3 for structures and 3×3 for energies, which are extrapolated from a Gaussian smearing of 0.2 eV. Each energy had a search for lower electronic states. rev-vdW-DF2's also tested for a magnet, and the other methods have spin only where it found one. In a bond or a structure the slab's atoms are marked (s) and the layer's (l), and z is from the slab's highest atom under the layer alone. Atoms count as bonded within 1.22 times the sum of their covalent radii plus 0.1 Å, and hollows of different stacking aren't told apart. Wavenumbers are with the slab held still, so by the reduced mass the stretch of a bond to one of its atoms is too low, by up to about half where that atom is much the lighter. The layer is held still too, so the stretch of a heavy atom's bond to one of its light atoms can be several times too low. The layer's copies are spectators, and whatever the equation names is added to them. Every structure has that same count, which stay whole on the slab but are arranged anew, and its energy is taken against the layer alone, as its own search arranged it, which needn't be the lowest way. What is added can squeeze the spectators into the rest of a small cell, which can cost more than on a wide face at this coverage. Only a metal atom that is added, bare or in a complex, may bond to spectators, and not if one of its ligands is their like. Any other bond to one counts as another species, and so as another step. Whether such a layer would form, or last at a process's temperature, isn't tested here.", "the_layer_alone_in_rev-vdW-DF2": {"copies_by_their_bonds": {"C to 1 Al": 10}, "it_rebuilds_the_face": "It moves atoms of the slab by up to about 0.9 Å."}, "known_errors": ["Against 9 binding energies of H, O and small molecules on Ru, Rh and Ir, derived from measurements, the mean absolute error was 0.33 eV (29% of the mean size) in rev-vdW-DF2, 0.49 (43%) in r²SCAN+rVV10, 0.33 (29%) in optB88-vdW and 0.29 (25%) in RPBE. In rev-vdW-DF2, all of them were too strong. RPBE's error is mostly that of NH₃ and two alkanes, which it binds too weakly or not at all. In rev-vdW-DF2, 7 differences between them of over 0.2 eV (0.61 on average) were 25% off, and 100% had the right sign. So rev-vdW-DF2 missed our pass mark (0.2 eV and 25%, with differences under 50% off and 85% right in sign). Trends between faces are barely tested. No measured case had a halogen, a precursor or a large ligand, or was on Mo or a compound.", "In all 26 whole reactions that were checked against tabulated enthalpies (of metal halides, carbonyls and RuO₄), all four methods put the way from the gaseous precursor to the film too far uphill, by a mean 1.6 to 1.9 eV a molecule (47% to 57% of the mean size). Their spread doesn't show this error, and how it's shared among the steps is unknown.", "That check is of clean faces. Among spectators only two values were checked, water's binding among O on Ru and CO's barrier to burning among O on Rh (with 0.44 of a layer, against the measured 0.5), and the mean absolute error was 0.18 eV (20% of the mean size) in rev-vdW-DF2, 0.33 (37%) in r²SCAN+rVV10, 0.18 (21%) in optB88-vdW and 0.27 (30%) in RPBE. These are too few for a pass.", "A lower arrangement may exist. A fragment that is no step's reactant has seldom had such a start.", "Of 161 random states and tops on covered faces, a search twice as long from another seed found one lower by over 0.1 eV for 29 (18%), by 1.12 eV at most, and only a higher one for 25. It found one for 1 of the 2 that had none.", "In 14 random cases with no spin in the narrower cells, VASP's r²SCAN+rVV10 gave the saddles' heights over their two ends within 0.008 eV of this program's on average (1.0% of their mean size), and 0.04 eV at worst."], "search": "The learned potential PET-MAD relaxed 56 starts, and then 32 changes to the lowest. The starts brought the free molecule down onto the layer or into a hole in it, or took its poses from the clean face, so a lower form may lie behind a barrier. Some were set aside, as it bonded to a spectator (7 starts); one of the slab's atoms left its site (1 start). Another learned potential relaxed the lowest again. DFT relaxed 6 of the proposed structures.", "reaction": "AlH(CH3)2(g) → AlH(CH3)2*", "its_energy_eV": {"covered": {"rev-vdW-DF2": -0.84, "r²SCAN+rVV10": -1.19, "optB88-vdW": -0.83, "RPBE": 0.57, "range": "1.76 eV, 205% of their mean size (0.36 eV without RPBE)", "signs": "differ, but only by RPBE's"}, "clean": {"rev-vdW-DF2": -1.53, "r²SCAN+rVV10": -1.71, "optB88-vdW": -1.57, "RPBE": -0.97}}, "rise_from_the_clean_face_eV": {"rev-vdW-DF2": 0.69, "r²SCAN+rVV10": 0.52, "optB88-vdW": 0.74, "RPBE": 1.54, "range": "1.02 eV, 117% of their mean size (0.22 eV without RPBE)", "signs": "agree"}, "entrance": "PET-MAD pressed the molecule through the layer onto the slab and lifted it off in several ways, and DFT relaxed only the highest point of the lowest one or two, with the height of its centre held and springs that keep its bonds from stretching far, which can raise it. A point whose layer then moved by over 0.8 Å is passed over, so the easiest way in may be lower. It lay 5.1 Å from the slab, and at -0.13 eV against the free molecule in rev-vdW-DF2. So no clear barrier over the gas was seen, but the potential may hide one further in. The layer moved by up to 0.4 Å in that relaxation, so a point further in may lie higher.", "in_rev-vdW-DF2": {"bonded": "Al to 3 Al; C to 1 Al; H to 1 Al", "bonded_on_the_clean_face": "Al to 3 Al; H to 1 Al", "bonds_to_the_slab_Å": {"Al1–Al(s)": [2.65, 2.72, 3.0], "C2–Al(s)": [2.33], "H10–Al(s)": [1.74]}, "own_bonds_Å": {"Al1–C2": 2.06, "Al1–C6": 1.97, "Al1–H10": 1.71}, "bader_charge_e": -0.37, "bader_charges_e": {"Al1": 1.96, "C2": -0.9, "C6": -0.7}, "work_function_eV": {"the_layer_alone": 4.59, "with_it": 4.4}, "wavenumbers_cm-1": "92 105 120 136 159 163 185 220 246 489 532 601 618 643 654 690 1066 1171 1209 1358 1381 1395 1398 1568 2888 2932 2947 3006 3013 3032", "to_the_nearest_spectators_Å": ["H3–H(l) 2.10", "H5–H(l) 2.25", "H7–H(l) 2.39"], "structure_Å": "Al1 0.00 0.00 1.63; C2 1.12 1.69 2.01; H3 1.66 2.53 1.53; H4 0.49 2.17 2.77; H5 1.93 1.13 2.50; C6 -0.69 -0.68 3.34; H7 -1.24 -1.62 3.23; H8 -1.33 0.05 3.85; H9 0.18 -0.88 4.00; H10 1.24 -1.07 1.16; Al(s) -1.38 -0.17 -0.63; Al(s) 0.67 1.82 -0.28; Al(s) 1.60 -1.37 -0.52; H(l) 2.24 4.37 2.37; H(l) 4.10 0.85 1.99; H(l) -3.41 -1.46 2.24"}, "notes_on_the_results": {"doubts": ["AlH(CH3)2*, with the layer, moves an atom of the slab by about 0.89 Å, so it doesn't simply lie on the face as that was cut."]}, "run_times": ["a search for a fragment's layers with the learned potential PET-MAD (168 atoms): 4,429 s on 16 vCPUs (AMD EPYC).", "anneals by molecular dynamics, and relaxations with a learned potential, and not DFT (128 atoms): 102 s on one shared H100.", "relaxations with a learned potential, and not DFT, 2 runs (128 to 138 atoms): 1 to 2 s each on one shared H100.", "rev-vdW-DF2 relaxation of a slab in our DFT code, 11 runs (128 to 138 atoms): 74 to 892 s each on 16 vCPUs (AMD EPYC, Intel Xeon).", "rev-vdW-DF2 single point on a slab in our DFT code, with a search for lower electronic states, 6 runs (128 to 138 atoms): 61 to 1,001 s each on 16 vCPUs (AMD EPYC, Intel Xeon).", "a search for a fragment's poses with the learned potential PET-MAD (98 atoms): 1,267 s on 16 vCPUs (AMD EPYC).", "a search for a fragment's poses among spectators with the learned potential PET-MAD (138 atoms): 1,148 s on 16 vCPUs (AMD EPYC).", "r²SCAN+rVV10 single point on a slab in our DFT code, with a search for lower electronic states, 3 runs (128 to 138 atoms): 225 to 465 s each on 16 vCPUs (AMD EPYC, Intel Xeon).", "optB88-vdW single point on a slab in our DFT code, with a search for lower electronic states, 3 runs (128 to 138 atoms): 69 to 151 s each on 16 vCPUs (AMD EPYC, Intel Xeon).", "RPBE single point on a slab in our DFT code, with a search for lower electronic states, 3 runs (128 to 138 atoms): 51 to 183 s each on 16 vCPUs (AMD EPYC, Intel Xeon).", "rev-vdW-DF2 force constants of an adsorbate by finite differences in our DFT code, 2 runs (138 atoms): 787 to 997 s each on 16 vCPUs (AMD EPYC).", "rev-vdW-DF2 relaxation with a molecule's height held in our DFT code, with the learned potential PET-MAD choosing the steps, 2 runs (138 atoms): 148 to 429 s each on 16 vCPUs (AMD EPYC, Intel Xeon)."]}